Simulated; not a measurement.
{"formula": "Ca2VN3", "space_group": "C2/c", "property": "Seebeck coefficient against doping and temperature", "of": {"carriers": "holes"}, "method": {"name": "Boltzmann equation at a constant relaxation time, on HSE06's bands with spin–orbit coupling, as our own script fitted them to its levels and r²SCAN's", "program": "The DFT code and BoltzTraP2 26.3.1", "known_error": "In our only tests with gaps over 1 eV in r²SCAN, on three oxides and TiCoSb, whose gaps reach 2.2 eV, it fell short of all 14 measured coefficients, typically by a third. Our checks add no k-points between the lines that a note describes, so a value can occasionally be off by several times what they show, above all where many bands cross near an edge, as in a supercell."}, "notes": ["Each mass is that of one parabolic band with as many holes and the same conductivity or Seebeck coefficient.", "The values without an axis are for grains of all orientations side by side. In so low a symmetry the axes are the conductivity's principal ones, which are found anew at each doping and temperature.", "While one sign of carrier conducts, the coefficient depends on how the relaxation time changes with energy, and not on its length. The second set of values has scattering in proportion to the density of states, which in doped crystals missed measurements by more, nearly always falling short, and sometimes had the wrong sign.", "The highest power factor is sought among the dopings of 10¹⁷ to 10²¹ per cm³ that give the coefficient the carriers' own sign, and leave the Fermi level within 0.5 eV of the gap.", "Doping only moves the Fermi level in the static crystal's bands, which is crude at 10²¹ per cm³. Phonon drag and polarons are left out, and whether the crystal can be so doped or so heated isn't calculated.", "The remaining notes are on the crystal's structure and ground state.", "The gap in r²SCAN is typically 20 to 30% too narrow, by our tests."], "values": {"net_doping_per_cm3": [1e+18, 1e+19, 1e+20, 1e+21], "seebeck_coefficient_microvolt_per_K": {"300 K": [624, 427, 243, 100], "600 K": [728, 530, 334, 147], "900 K": [771, 572, 375, 181]}, "seebeck_coefficient_with_scattering_by_density_of_states_microvolt_per_K": {"300 K": [530, 333, 146, 59], "600 K": [650, 452, 259, 102], "900 K": [715, 516, 320, 141]}, "seebeck_coefficient_by_axis_microvolt_per_K": {"best conducting": {"300 K": [635, 438, 254, null], "600 K": [731, 533, 336, 145], "900 K": [771, 572, 374, 179]}, "second": {"300 K": [629, 432, 249, 111], "600 K": [741, 543, 347, 161], "900 K": [784, 585, 388, 193]}, "third": {"300 K": [578, 381, 193, 55], "600 K": [682, 484, 289, 116], "900 K": [736, 537, 340, 154]}}, "conductivity_over_relaxation_time_1e18_per_ohm_m_s": {"300 K": [0.02, 0.2, 1.9, 15], "600 K": [0.015, 0.15, 1.5, 13], "900 K": [0.012, 0.12, 1.2, 11]}, "conductivity_over_relaxation_time_by_axis_1e18_per_ohm_m_s": {"best conducting": {"300 K": [0.036, 0.36, 3.5, 30], "600 K": [0.028, 0.28, 2.8, 25], "900 K": [0.023, 0.23, 2.3, 20]}, "second": {"300 K": [0.014, 0.14, 1.3, 11], "600 K": [0.011, 0.11, 1.1, 10], "900 K": [0.0096, 0.096, 0.96, 8.9]}, "third": {"300 K": [0.01, 0.1, 0.89, 4.1], "600 K": [0.0051, 0.051, 0.48, 3.3], "900 K": [0.0034, 0.034, 0.33, 2.6]}}, "fermi_level_below_the_valence_band_top_eV": {"300 K": [-0.12, -0.06, 0.01, 0.1], "600 K": [-0.31, -0.19, -0.07, 0.08], "900 K": [-0.52, -0.34, -0.16, 0.04]}, "conductivity_mass_in_electron_masses": {"300 K": [1.4, 1.4, 1.5, 1.9], "600 K": [1.9, 1.9, 1.9, 2.2], "900 K": [2.3, 2.4, 2.4, 2.6]}, "seebeck_mass_in_electron_masses": {"300 K": [2.7, 2.8, 3.0, 3.6], "600 K": [3.1, 3.1, 3.1, 3.0], "900 K": [2.9, 2.9, 2.8, 2.7]}, "highest_power_factor_over_relaxation_time_1e10_W_per_m_K2_s": {"300 K": 17, "600 K": 28, "900 K": 35}, "doping_at_that_power_factor_per_cm3": {"300 K": 6e+20, "600 K": 7e+20, "900 K": 1e+21}, "seebeck_coefficient_at_that_power_factor_microvolt_per_K": {"300 K": 135, "600 K": 174, "900 K": 184}, "gap_of_these_bands_eV": 2.74}, "structure": {"cell": {"a": 5.579, "b": 10.386, "c": 11.581, "beta": 92.18}, "sites": [["Ca", "8f", 0.2287, 0.1127, 0.4229], ["Ca", "8f", 0.2409, 0.2029, 0.8526], ["V", "8f", 0.2338, 0.4999, 0.8378], ["N", "4e", 0, 0.0061, 0.25], ["N", "4e", 0, 0.5879, 0.25], ["N", "8f", 0.1777, 0.3371, 0.371], ["N", "8f", 0.2163, 0.0924, 0.0381]], "relaxed_in": "r²SCAN", "starting_structure": "a measured one from the Crystallography Open Database"}, "ground_state": {"method": "r²SCAN", "program": "dft", "energy_above_hull_meV_per_atom": 0, "magnetic_order": "none"}, "notes_on_the_results": {"notes": ["The bands are r²SCAN's, corrected by a fit to HSE06's own levels at 36 k-points. Near the edges the fit misses a point that is left out of it by about 7 meV, on average.", "The bands have a gap of 2.74 eV, against a gap of 2.00 eV in r²SCAN with spin–orbit coupling.", "Within 0.3 eV of their top, the valence bands have maxima at a point near k = (0.13, 0.99, 0.08) (2 valleys), at a point near k = (0.11, 0, −0.06) (2 valleys, 0.06 eV lower), at the zone-boundary point k = (0, 1, 0) (one valley, 0.12 eV lower), at Γ (one valley, 0.25 eV lower) and further off at other points. Here k is in the reciprocal axes of the conventional cell. Valleys with a barrier of under 15 meV between them count as one. Where two bands cross, the interpolation can make the crossing look like a valley.", "The sums count the calculated bands' states within 1.2 eV of the band edges, with BoltzTraP2's limit on the Fermi function's argument (fd._FD_XMAX) set to 60. For the second set, our script finds the mean squared velocity at each energy in bins of 0.005 meV, on up to eight randomly shifted k-meshes.", "BoltzTraP2 interpolated the bands from 605 k-points that symmetry leaves distinct, and misses further points near the edges by about 2 meV. The crystal's lattice planes lie up to 11.6 Å apart, so each k-point near a band edge was put on a line of 12 across the zone, at right angles to those planes. As a check, the sums were repeated with lines of half as many, and with a Fourier series that is smoother from one line to the next, each time with other random shifts. That changes the given tables of Seebeck coefficients and conductivities by 4% or less, with a coefficient's size taken as at least 86 μV/K and at most 500. Any that it changes by over 5%, or doesn't give, is null, as is an axis's coefficient wherever its conductivity is. So is any mass or power factor that rests on one, or itself changes by over 10%, or whose best doping isn't settled."]}, "run_times": {"this_property": ["r²SCAN+SOC single point with band energies, 13 runs (24 atoms, 30 k-points): from 20 s (bands at 6 k-points) to 2.4 min (bands at 69 k-points) on 16 vCPUs, summing to 16 min.", "Gaussian-process model of a hybrid's correction to the bands, 3 runs: 2 s each on 4 vCPUs (AMD EPYC), summing to 6 s.", "HSE06+SOC single point with band energies, 3 runs (24 atoms, 12 k-points, light settings): from 2.0 min (bands at 9 k-points) to 3.7 min (bands at 12 k-points) on 32 vCPUs (AMD EPYC), summing to 8.2 min.", "BoltzTraP2, band interpolation and Boltzmann transport, 3 runs (24 atoms, 15 bands): from 19 s to 21 s (both of those: 605 irreducible k-points) on 4 vCPUs (AMD EPYC), summing to 61 s.", "BoltzTraP2, band interpolation and search for valleys (24 atoms, 15 bands, 263 irreducible k-points): 5 s on 4 vCPUs (AMD EPYC).", "Together these used 8.6 vCPU-hours."]}}